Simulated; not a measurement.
{"formula": "RhP2", "space_group": "P2_1/c", "property": "point defect", "of": {"defect": "P vacancy", "site": ["P", "4e", 0.3398, 0.6198, 0.1335]}, "method": {"name": "HSE06 supercell at one k-point, with the atoms held where r²SCAN left them after a search in PBEsol, and corrected for its size", "program": "VASP 6.6.1, with our DFT code for the band gap and the permittivities, and pydefect 0.10.1 for the correction", "known_error": "This sort of defect wasn't checked systematically, but donors' levels deeper than 0.1 eV were 0.3 eV from measured ones on average, and anion vacancies' 0.5 eV."}, "notes": ["Each charge's spin was chosen in PBEsol, at a k-point that splits degenerate levels, so a higher one may be the true one."], "caution": "Some of these results are doubtful; see the notes after them.", "structure": {"cell": {"a": 5.766, "b": 5.81, "c": 5.858, "beta": 112.47}, "sites": [["Rh", "4e", 0.2278, 0.0016, 0.2105], ["P", "4e", 0.1656, 0.1226, 0.813], ["P", "4e", 0.3398, 0.6198, 0.1335]], "relaxed_in": "r²SCAN", "starting_structure": "a calculated one from the Materials Project"}, "values": {"host_band_gap_eV": 0.82, "further_charges_may_be_stable": true}, "ground_state": {"method": "r²SCAN", "program": "our DFT code", "energy_above_hull_meV_per_atom": 0, "magnetic_order": "none"}, "notes_on_the_results": {"notes": ["Charges from +3 to −3 were calculated, in a supercell of 72 atoms whose images lie 10.9 Å apart. There, at one mean-value k-point, away from Γ, VASP relaxed 20 defect structures with PBEsol, and then, with r²SCAN, the best at each charge that the defect held. A relaxation stops, often at its first step in the second functional, once it is predicted to gain under 4 meV more in the first or 8 meV in the second, and that gain is counted. One that runs out of steps may have up to 50 meV left. The size correction (after Kumagai and Oba) uses a static permittivity of 24 to 27 by axis. Of two sites it is on the one that is lowest at a charge of +1, by 0.31 eV in PBEsol. Its other charges were started only there, and on another site its levels may differ.", "VASP then ran HSE06 on four of the defect's structures and on the perfect cell, with the atoms held. Those are the states that were stable in r²SCAN or might become so, and the hybrid hasn't tested any other charge. The valence-band top is the perfect cell's highest level, moved by r²SCAN's step from its k-point to the true top, and the gap of 0.8 eV is HSE06's by our DFT code.", "A charge of −2 isn't counted, since its last carriers may belong to the host, and stay near the defect only in so small a cell. But it may be a real state of the defect.", "As the Fermi level rises through the gap, the defect's charge seems to go from +1 to 0, then −1, then −2. (+1/0) lies 0.36 eV above the valence-band top and 0.46 eV below the conduction-band bottom. (0/−1) lies 0.51 eV above the valence-band top and 0.31 eV below the conduction-band bottom. (−1/−2) isn't settled, and came out 0.78 eV above the valence-band top and 0.04 eV below the conduction-band bottom.", "Counting from the valence-band top, the study from r²SCAN's energies, in the same gap, has (+1/0) at 0.44 eV; (0/−1) at 0.60 eV.", "At a charge of +1, its nearest P (at first 2.22 Å away) moves about 0.2 Å inwards, and its 3 nearest Rh (at first 2.41 Å away) move about 0.05 Å outwards. At a charge of 0, with one unpaired electron and 35% of the atoms' spin on one Rh, its nearest P (at first 2.22 Å away) moves about 0.2 Å inwards, and its 3 nearest Rh (at first 2.41 Å away) move about 0.05 Å outwards. At a charge of −1, with two unpaired electrons and 41% of the atoms' spin on two Rh, its nearest P (at first 2.22 Å away) moves about 0.2 Å inwards, and its 3 nearest Rh (at first 2.41 Å away) move about 0.05 Å outwards. At a charge of −2, with one unpaired electron and 37% of the atoms' spin on one Rh, its nearest P (at first 2.22 Å away) moves about 0.25 Å inwards, and its 3 nearest Rh (at first 2.41 Å away) move about 0.05 Å outwards.", "That near the conduction-band bottom, and at so high a charge, (−1/−2) may not lie in the gap at all, given the error of the correction for the cell's size.", "The study in r²SCAN has these doubts, which the hybrid hasn't tested. A separate search, for the crystal's doping limits, found this defect lower, with a formation energy at the valence-band top of 2.85 eV at a charge of −1, though perhaps on another site. So a stable charge or a level may be missing or wrong here.", "The charge 0 is stable by only 0.08 eV, which is within this method's error, so it may not be stable at all.", "The remaining notes are on the crystal's structure and ground state.", "In r²SCAN, a gap as narrow as this crystal's is often half the real one, or less."]}, "run_times": {"this_property": ["Our DFT code, r²SCAN single point (12 atoms, 48 k-points): 8 s on 4 vCPUs (AMD EPYC).", "Our DFT code, HSE06 single point with band energies (12 atoms, 90 k-points, bands at 7 k-points): 2.0 min on 16 vCPUs (AMD EPYC).", "Our DFT code, r²SCAN single point with band energies (12 atoms, 5×5×5 k-mesh, bands at 4 k-points): 10 s on 4 vCPUs (AMD EPYC).", "Our DFT code, r²SCAN DFPT Γ-point phonons, permittivity and Born charges with their ground state (12 atoms, 128 k-points, 520-point k-mesh for the density and further k-points of its own for the field's response): 2.2 min on 16 vCPUs (AMD EPYC).", "pydefect, finite-size charge corrections, 25 runs: 2 to 4 s each on 4 vCPUs (AMD EPYC), summing to 67 s.", "Its runs, timed or not, include those on the perfect crystal, and the semilocal search for the defect's structures."]}}